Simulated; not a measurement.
{"formula": "Ba2SnO4", "space_group": "I4/mmm", "property": "core-level binding energy in X-ray photoemission", "of": {"line": "Sn 3d5/2"}, "method": {"name": "HSE06 without the valence electrons' spin–orbit coupling, with a core electron taken out of one atom in a supercell of 56 atoms, and the valence electrons relaxed (ΔSCF)", "program": "dft", "known_error": "In our tests without moments, this calculation in HSE06 put 15 measured lines of elements past Ti too low by 0.4 to 2.8 eV, so only differences between one element's crystals should be set against measurements."}, "notes": ["The hole leaves the supercell charged. The DFT code adds 0.49 eV for its periodic images, with the electrons' permittivity of 4.0 to 4.1 that it gives in r²SCAN.", "Counted from the valence band's top, an energy tells as much of that top as of the atom's charge, and a spectrum that is counted from the Fermi level would lie higher.", "The energies are the calculation's own, with no measured line to set their scale. In the supercell, the DFT code's search for a lower state of the electrons was off. Satellites, vibrations and surfaces are left out.", "The remaining notes are on the crystal's structure and ground state.", "The gap in r²SCAN is typically 20 to 30% too narrow, by our tests."], "values": {"binding_energy_from_the_valence_band_top_eV": 480.77, "counted_from": "the valence band's top"}, "structure": {"cell": {"a": 4.158, "c": 13.315}, "sites": [["Ba", "4e", 0, 0, 0.3539], ["Sn", "2a", 0, 0, 0], ["O", "4c", 0, 0.5, 0], ["O", "4e", 0, 0, 0.1552]], "relaxed_in": "r²SCAN", "starting_structure": "a measured one from the Crystallography Open Database"}, "ground_state": {"method": "r²SCAN", "program": "dft", "energy_above_hull_meV_per_atom": 0, "magnetic_order": "none"}, "notes_on_the_results": {"notes": ["The same calculation in plain r²SCAN gives 483.96 eV. Part of that difference is the core's own, and alike in all of the element's crystals."]}, "run_times": {"this_property": ["HSE06 single point (7 atoms, 72 k-points): 9 s on 16 vCPUs (AMD EPYC).", "r²SCAN DFPT permittivity and Born charges with their ground state (7 atoms, 72 k-points, 72-point k-mesh for the density and further k-points of its own for the field's response): 16 s on 4 vCPUs (AMD EPYC).", "pydefect, image-charge correction: 2 s on 4 vCPUs (AMD EPYC).", "HSE06 ΔSCF core-level binding energy from a ground state and a spin-polarised core-hole run (56 atoms, 9 k-points): 13 min on 16 vCPUs (AMD EPYC).", "r²SCAN single point (7 atoms, 72 k-points): 5 s on 4 vCPUs (AMD EPYC).", "r²SCAN ΔSCF core-level binding energy from a ground state and a spin-polarised core-hole run (56 atoms, 9 k-points): 32 s on 16 vCPUs (AMD EPYC).", "Together these used 3.6 vCPU-hours."]}}